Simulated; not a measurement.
{"formula": "LiTaO2", "space_group": "P6_3/mmc", "property": "self-trapping of a carrier as a small polaron", "of": {"carrier": "electron"}, "method": {"name": "r²SCAN supercell at one k-point, searched from several distortions in PBEsol, with the carrier's self-interaction avoided by taking its energy from an orbital of the distorted, neutral cell and its forces from a run with a twentieth of it", "program": "VASP 6.6.1, with our DFT code for the permittivities", "known_error": "In 34 cases in oxides and halides, of which only three were free holes, it agreed with measurement on whether a carrier traps itself."}, "notes": ["A starting distortion around a single atom was calculated for Ta, and for no other element.", "The values leave out spin–orbit coupling.", "The remaining notes are on the crystal's structure and ground state.", "The gap in r²SCAN is typically 20 to 30% too narrow, by our tests.", "With spin–orbit coupling a gap in r²SCAN is usually too narrow, so it needn't be nearer the real one than the gap without."], "structure": {"cell": {"a": 2.891, "c": 10.48}, "sites": [["Li", "2a", 0, 0, 0], ["Ta", "2c", "1/3", "2/3", 0.25], ["O", "4f", "1/3", "2/3", 0.6227]], "relaxed_in": "r²SCAN", "starting_structure": "a calculated one from the Alexandria database"}, "values": {"trapping_energy_eV": 0.0}, "ground_state": {"method": "r²SCAN", "program": "our DFT code", "energy_above_hull_meV_per_atom": 0, "magnetic_order": "none"}, "notes_on_the_results": {"notes": ["The supercell has 96 atoms, and its images lie 10.0 Å apart. In that cell, at one mean-value k-point, away from Γ, VASP relaxed two starting distortions with PBEsol, in which none bound the electron, and then the likeliest of them with r²SCAN. In r²SCAN, at that k-point, the undistorted cell's lowest empty orbital is 74% on Ta and 24% on O, counting only what lies within spheres about the atoms, which would miss much of it if it is s-like.", "No self-trapped electron was found. From the likeliest starting structure it spread too far to count as localised in both functionals, even when the forces that it exerts on the atoms were artificially increased. So the trapping energy is given as 0. A large polaron, wider than the cell, isn't ruled out."]}, "run_times": {"this_property": ["Our DFT code, r²SCAN single point (8 atoms, 192 k-points): 3 s on 4 vCPUs (Intel Xeon 6975P-C).", "Our DFT code, r²SCAN DFPT Γ-point phonons, permittivity and Born charges with their ground state (8 atoms, 243 k-points, further k-points of its own for the field's response): 12 s on 16 vCPUs (AMD EPYC).", "pydefect, finite-size charge corrections, 3 runs: 2 to 4 s each on 4 vCPUs (AMD EPYC), summing to 8 s."]}}